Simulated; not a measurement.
{"formula": "Hf2Mn3Co", "space_group": "R-3m", "property": "magnetic ground state among collinear orders", "method": {"name": "r²SCAN", "program": "dft", "known_error": "On metals of V to Ni other than oxides and halides in our tests, it told rightly whether a magnet has a net moment or is an antiferromagnet in 82 of 96, made strong magnets' net moments 14% too large on average, and gave moments to 13 of 22 that have no magnetic order. Its competing phases and elements may have used any of our builds. Put on one zero, their energies agreed within 0.13 meV per atom in nine of ten, but about one magnetic run in fifty ended in another state."}, "notes": ["The moments are spins alone, and a site's is that within a sphere whose radius is about 0.4 of its atom's shortest bond.", "The values with spin–orbit coupling rest on a further run, with no atom moved and the spins started along c. All the others leave it out.", "The polarisation is averaged over about 0.1 eV.", "Moments that are too large can reverse the polarisation's sign, as they do in iron.", "r²SCAN puts the magnetic metals Cr, Fe and Co too low in energy beside many of their compounds, so one that has been made can seem unstable, most of all where that element is among its competing phases.", "In our tests r²SCAN made most magnetic metals' net moments too large, a few by over half. A weak moment can be several times too large, and even a large one may not be real.", "r²SCAN's large moments on Mn made several metals' volumes over 5% too large in our tests."], "caution": "Some of these results are doubtful; see the notes after them.", "values": {"magnetic_order": "ferrimagnetic", "kind_of_order_is_decided_in_this_method": false, "net_moment_μB_per_formula_unit": 8.01, "magnetisation_T": 1.01, "site_moments_μB": {"Hf": -0.7, "Mn": 3.03, "Co": 1.43}, "spin_polarisation_at_fermi_level_percent": 21, "with_spin_orbit": {"sizes_of_spin_moments_μB": {"Hf": 0.69, "Mn": 3.04, "Co": 1.42}, "net_spin_moment_μB_per_formula_unit": 8.09}, "without_it_on_the_same_k_points": {"sizes_of_spin_moments_μB": {"Hf": 0.69, "Mn": 3.04, "Co": 1.42}, "net_spin_moment_μB_per_formula_unit": 8.06}, "list_of_orders": [{"order": "parallel spins on Mn and Co with Hf opposed", "energy_meV_per_magnetic_atom": 0}, {"order": "spins opposed in 1/3 of the Co–Mn pairs at 2.50 Å, 2/3 of the Mn–Mn pairs at 2.57 Å and 2/3 at 4.28 Å (0.7 μB on Co)", "energy_meV_per_magnetic_atom": 35}, {"order": "spins opposed in 2/3 of the Mn–Mn pairs at 2.57 Å and 2/3 at 4.28 Å (no moment on Co)", "energy_meV_per_magnetic_atom": 60}]}, "structure": {"cell": {"a": 5.146, "c": 12.048}, "sites": [["Hf", "6c", 0, 0, 0.3751], ["Mn", "9d", 0.5, 0, 0.5], ["Co", "3a", 0, 0, 0]], "relaxed_in": "r²SCAN", "starting_structure": "a guess, made by putting other elements into a known structure and scaling its cell"}, "ground_state": {"method": "r²SCAN", "program": "dft", "energy_above_hull_meV_per_atom": 36}, "notes_on_the_results": {"notes": ["By their coarse meshes of k-points, the list's energies can be several meV off.", "The magnetic order is undecided, since the lowest states are too close to rank with confidence. One of them has a net moment of 2.7 μB per formula unit, and the values are for another.", "This is the lowest state found from 16 collinear starts. The list's distances and energies, per Mn or Co atom, are from rougher runs with fewer k-points, on the structure relaxed from parallel spins. With the two compared states relaxed and with the full k-points, the best other state whose large spins aren't parallel lies 1.3 meV per Mn or Co atom higher. The list leaves out further states, from +63 up.", "The best other state, which lay at +35 meV per Mn or Co atom in the rougher runs, has relaxed into a structure that differs from the ground state's by a strain of up to 4.5%. A start with parallel spins that is relaxed from there reaches no clearly lower form."]}}